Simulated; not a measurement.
{"formula": "BaAu11Ga", "space_group": "C2/m", "property": "Mössbauer parameters", "of": {"nucleus": "197Au"}, "method": {"name": "r²SCAN", "program": "dft", "known_error": "Those of linear gold(I) were 11 to 38% too small, and those of square-planar gold(III) up to 1.9 mm/s off, most of all where the measured one is near zero."}, "notes": ["Spin–orbit coupling is left out, which can move the gradients at and beside Au. In our tests it moved some heavy elements' by next to nothing, and Bi's in Bi₂Se₃ by over half."], "values": {"sites": {"Au1": {"isomer_shift_mm_per_s": null, "quadrupole_splitting_mm_per_s": -1.83, "Vzz_1e21_V_per_m2": -15.7, "asymmetry": 0.77, "Vzz_axis": "along b"}, "Au2": {"isomer_shift_mm_per_s": null, "quadrupole_splitting_mm_per_s": 2.85, "Vzz_1e21_V_per_m2": 25.4, "asymmetry": 0.61, "Vzz_axis": "at 68° to its shortest bond (to Au)"}, "Au3": {"isomer_shift_mm_per_s": null, "quadrupole_splitting_mm_per_s": -1.89, "Vzz_1e21_V_per_m2": -17.6, "asymmetry": 0.29, "Vzz_axis": "at 36° to its shortest bond (to Ga)"}, "Au4": {"isomer_shift_mm_per_s": null, "quadrupole_splitting_mm_per_s": -1.52, "Vzz_1e21_V_per_m2": -13.2, "asymmetry": 0.73, "Vzz_axis": "at 21° to its shortest bond (to Au)"}}}, "structure": {"cell": {"a": 5.52, "b": 13.113, "c": 7.301, "beta": 105.01}, "sites": [["Ba", "2a", 0, 0, 0], ["Au", "2c", 0, 0, 0.5], ["Au", "4e", 0.25, 0.25, 0], ["Au", "8j", 0.0712, 0.3914, 0.23], ["Au", "8j", 0.1251, 0.1826, 0.3489], ["Ga", "2d", 0, 0.5, 0.5]], "relaxed_in": "r²SCAN", "starting_structure": "a calculated one from the Alexandria database"}, "ground_state": {"method": "r²SCAN", "program": "dft", "energy_above_hull_meV_per_atom": 19, "magnetic_order": "none"}, "notes_on_the_results": {"notes": ["The parameters are for atoms at rest. Velocities are for the γ ray of 77.3 keV. The splitting has the sign of eQVzz, for the ground level's tabulated quadrupole moment Q of +547 mb (Stone, IAEA, INDC(NDS)-0833, 2021). A site's number counts its element's sites in the structure's order.", "At Au1 the isomer shift comes out as +0.95 mm/s.", "At Au2 the isomer shift comes out as +0.48 mm/s.", "At Au3 the isomer shift comes out as +1.33 mm/s.", "At Au4 the isomer shift comes out as +0.30 mm/s.", "By Löwdin's projections in the DFT code, Au1's d orbitals hold 9.70 electrons, and dxy + dx²−y² − (dxz + dyz)/2 − dz² is 0.00, with z along the axis of Vzz; Au2's d orbitals hold 9.73 electrons, and dxy + dx²−y² − (dxz + dyz)/2 − dz² is −0.01, with z along the axis of Vzz; Au3's d orbitals hold 9.72 electrons, and dxy + dx²−y² − (dxz + dyz)/2 − dz² is +0.05, with z along the axis of Vzz. These counts move charge from anions to cations, so they compare only between sites with like neighbours, and to about 0.03 electron. A positive imbalance makes Vzz more positive, but uneven p orbitals, which aren't counted, often outweigh it.", "The isomer shift is against a source in Pt, from the density at the nucleus by a straight line that is fitted to the measured shifts of 12 sites. It misses those by nearly a fifth of their range, so the shift isn't given as a value."]}, "run_times": {"this_property": ["r²SCAN single point with electric field gradients (13 atoms, 756 k-points): 1.7 min on 16 vCPUs (Intel Xeon).", "r²SCAN single point with electric field gradients on a coarser k-mesh as a check (13 atoms, 375 k-points): 2.7 min on 4 vCPUs (Intel Xeon).", "r²SCAN single point (13 atoms, 375 k-points): 34 s on 16 vCPUs (AMD EPYC).", "Together these used 47 vCPU-minutes."]}}